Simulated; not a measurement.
{"formula": "Li2Cu5Si4O14", "space_group": "P-1", "property": "effective masses", "method": {"name": "r²SCAN without spin–orbit coupling or phonons, as the bare bands' conductivity masses, averaged over each edge's carriers at 300 K", "program": "The DFT code and BoltzTraP2 26.3.1", "known_error": "We have no test on magnets or on bands as narrow as its electrons' and holes', whose masses depend strongly on the functional, and whose real carriers often hop as small polarons."}, "notes": ["A carrier's mass is the harmonic mean over directions.", "The distance to the next band is the least at one k-point, among the states within 0.1 eV of the edge.", "The moments are held in their order, which a real crystal may have lost at 300 K. Another order, even of nearly the same energy, can halve or double a heavy mass.", "Values are capped at 50 mₑ. A heavier mass is only rough, and the interpolation's noise can make it far too light.", "The remaining notes are on the crystal's structure and ground state.", "r²SCAN can choose the wrong magnetic order, or give one to a crystal that really has none."], "caution": "Some of these results are doubtful; see the notes after them.", "structure": {"cell": {"a": 5.455, "b": 7.409, "c": 7.764, "alpha": 114.82, "beta": 90.16, "gamma": 106.26}, "sites": [["Li", "2i", 0.2341, 0.1097, 0.4483], ["Cu", "1a", 0, 0, 0], ["Cu", "2i", 0.0799, 0.3888, 0.8147], ["Cu", "2i", 0.3328, 0.4238, 0.2868], ["Si", "2i", 0.1997, 0.7853, 0.5975], ["Si", "2i", 0.4961, 0.2277, 0.8589], ["O", "2i", 0.0312, 0.1854, 0.2661], ["O", "2i", 0.1046, 0.8241, 0.4214], ["O", "2i", 0.2091, 0.6495, 0.0394], ["O", "2i", 0.2893, 0.5824, 0.5459], ["O", "2i", 0.3025, 0.2272, 0.018], ["O", "2i", 0.4098, 0.3366, 0.7324], ["O", "2i", 0.4643, 0.9831, 0.7165]], "relaxed_in": "r²SCAN", "starting_structure": "a measured one from the Crystallography Open Database"}, "values": {"electron_mass_mₑ": 25, "electron_masses_by_direction_mₑ": {"at 23° from the normal to the bc plane": 9.5, "at 5° from the normal to the ab plane": "over 50", "at 10° from [1−10]": "over 50"}, "electron_density_of_states_mass_mₑ": 15, "effective_density_of_conduction_states_at_300_K_per_cm3": 1.5e+21, "distance_to_the_next_conduction_band_of_its_spin_eV": 0.02, "hole_mass_mₑ": 7.2, "hole_masses_by_direction_mₑ": {"at 20° from [101]": 5.1, "at 20° from [1−1−1]": 7.5, "at 20° from b": 12}, "hole_density_of_states_mass_mₑ": 7.4, "effective_density_of_valence_states_at_300_K_per_cm3": 5e+20, "distance_to_the_next_valence_band_of_its_spin_eV": 0.0}, "ground_state": {"method": "r²SCAN", "program": "dft", "energy_above_hull_meV_per_atom": 42, "magnetic_order": "antiferromagnetic"}, "notes_on_the_results": {"notes": ["Electrons: 9.46 mₑ at 23° from the normal to the bc plane, 97 at 5° from the normal to the ab plane and 280 at 10° from [1−10], with a harmonic mean of 25.1. Their density-of-states mass, with all bands and valleys, is 15.0 mₑ. At the edge's own wavevector, the next band of its spin lies 0.11 eV higher. Among the states within 0.1 eV of the edge, that vertical distance falls to about 0.02 eV.", "The gap of these bands, 1.61 eV, is well under HSE06's, 4.08, but HSE06 can overstate the gaps of such compounds, so either may be the nearer.", "The magnetic cell is twice as large as the crystal's primitive cell. That folds the bands, so the next band can be the same one, brought from another wavevector.", "The remaining notes are on the crystal's structure and ground state.", "Without a U, the gap in r²SCAN of a compound with moments on an open d shell can be several times too narrow."]}, "run_times": {"this_property": ["r²SCAN single point with band energies, 9 runs (50 atoms, 80 k-points, spin-polarised): from 59 s (bands at 1 k-point) to 3.8 min (bands at 160 k-points) on 16 vCPUs (AMD EPYC), summing to 22 min.", "BoltzTraP2, band interpolation and Boltzmann transport (50 atoms, 28 bands, 340 irreducible k-points): 11 s on 4 vCPUs (AMD EPYC).", "Together these used 5.8 vCPU-hours."]}}